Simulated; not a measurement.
{"formula": "Sr5V3O12Cl", "space_group": "P6_3/m", "property": "orbital make-up of the electronic states", "method": {"name": "r²SCAN, with Löwdin's projections of the states", "program": "our DFT code", "known_error": "In our tests on 61 crystals, our DFT code and VASP agreed within 0.05 eV on a centre and 1 point on a share nine times in ten, but another choice of orbitals often changes a share by 10 to 60% of itself, and typically moves a centre by 0.1 eV, or by 0.3 for an early metal's d and 0.7 for a metal's p."}, "notes": ["Our DFT code projects the states on free atoms' orbitals, made orthogonal by Löwdin's method, and our own script averages over energy, so counts and shares are approximate.", "A shell's centre is the mean energy of the middle 80% of its filled states, over all its element's atoms, and its marks are the means around their 10% and 90% points. Its count includes its share of the bonds, so a formally empty shell has one too.", "What a shell has below the lowest energy that is counted, as in the 2s bands of N, O and F, is left out, so its count can be short.", "Energies are from the valence-band top, and states are counted down to −12 eV. A shell may have gaps between its marks, so its centre is a mean and needn't be a level. Weight in a distant band can pull a mark far out, and the centre too.", "The shares of the highest filled and the lowest empty state are means over any states that are degenerate with them. Those within 0.3 eV can differ, since a flatter band nearby can outweigh that state.", "The rest of the states lies in shells that aren't named, such as most elements' outer s, or in no orbital, as between the atoms. Most metals' empty p shells aren't projected on, so their neighbours' counts and shares take in part of that weight.", "The empty d shell of Sr is projected on for the shares, and not for the counts.", "The d shell of Sr is wide enough to take in part of the neighbours' states, so its weight in the filled states can be too high.", "The remaining notes are on the crystal's structure and ground state.", "In our tests on thirteen oxides of pentavalent V, the gap in r²SCAN was from 13% narrower than the measured one to 30% wider, and more often wider."], "values": {"filled_shells": {"V 3d": {"electrons_per_atom": 3.0, "centre_eV": -2.65, "lower_mark_eV": -3.1, "upper_mark_eV": -2.0}, "O 2p": {"electrons_per_atom": 5.0, "centre_eV": -1.55, "lower_mark_eV": -2.9, "upper_mark_eV": -0.3}, "Cl 3p": {"electrons_per_atom": 5.8, "centre_eV": -1.59, "lower_mark_eV": -2.6, "upper_mark_eV": -0.6}}, "shares_within_0.3_eV_of_the_valence_band_top_percent": {"O 2p": 93, "Cl 3p": 3, "Sr 4d": 2, "the rest": 1}, "shares_within_0.3_eV_of_the_conduction_band_bottom_percent": {"V 3d": 69, "O 2p": 24, "Sr 4d": 4, "the rest": 3}, "shares_of_the_highest_filled_state_percent": {"O 2p": 90, "Cl 3p": 7, "Sr 4d": 1, "the rest": 1}, "shares_of_the_lowest_empty_state_percent": {"V 3d": 71, "O 2p": 19, "Sr 4d": 5, "the rest": 5}}, "structure": {"cell": {"a": 10.236, "c": 7.278}, "sites": [["Sr", "4f", "1/3", "2/3", -0.0024], ["Sr", "6h", 0.2516, -0.0007, 0.25], ["V", "6h", 0.0337, 0.6267, 0.25], ["O", "6h", 0.1298, 0.5287, 0.25], ["O", "6h", 0.4884, 0.3301, 0.25], ["O", "12i", 0.0956, 0.7424, 0.0637], ["Cl", "2b", 0, 0, 0]], "relaxed_in": "r²SCAN", "starting_structure": "a measured one from the Crystallography Open Database"}, "ground_state": {"method": "r²SCAN", "program": "our DFT code", "energy_above_hull_meV_per_atom": 0, "magnetic_order": "none"}, "run_times": {"this_property": ["Our DFT code, r²SCAN single point with density of states, 2 runs (42 atoms, 36 k-points, 392-point k-mesh for the density of states): 68 s each on 16 vCPUs (AMD EPYC).", "Of these, the runs added for the analysis of the shells (methods run: r²SCAN) used 18 vCPU-minutes.", "Of these, the runs added for the analysis of the band edges (methods run: r²SCAN) used 18 vCPU-minutes.", "A calculation may also rest on runs that weren't added for it."]}}